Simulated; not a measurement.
{"formula": "C6H10ClNO", "space_group": "C2/c", "property": "refractive index and optical absorption", "method": {"name": "r²SCAN+rVV10 by independent particles, moved to HSE06's gap, without excitons, local fields, phonons or spin–orbit coupling", "program": "dft", "known_error": "In our tests on three crystals of molecules or rare-gas atoms the refractive index was 6 to 9% too high, partly because their relaxed cells are denser than the measured ones."}, "notes": ["The onsets rest on HSE06's gap, which is too narrow in such crystals, and leave out excitons, which lower a real edge and so take back much of that error, or reverse it. In our two tests, that gap lay 0.3 and 0.4 eV above the measured edge of absorption.", "Coordinates of k are in the reciprocal axes of the conventional cell.", "The remaining notes are on the crystal's structure and ground state.", "In a crystal of molecules, the gap in r²SCAN+rVV10 was typically 35 to 45% narrower than by G₀W₀ in our tests."], "structure": {"cell": {"a": 18.074, "b": 7.19, "c": 10.82, "beta": 102.02}, "sites": [["C", "8f", 0.0893, 0.2347, 0.3792], ["C", "8f", 0.1104, 0.0306, 0.4022], ["C", "8f", 0.1073, 0.038, 0.0342], ["C", "8f", 0.1403, 0.3742, 0.4624], ["C", "8f", 0.1471, 0.3608, 0.6046], ["C", "8f", 0.1909, 0.1942, 0.6691], ["H", "8f", 0.031, 0.2564, 0.3902], ["H", "8f", 0.0544, 0.0049, 0.56], ["H", "8f", 0.0714, 0.0543, 0.8338], ["H", "8f", 0.0899, 0.2697, 0.281], ["H", "8f", 0.1088, 0.1898, 0.0365], ["H", "8f", 0.1208, 0.5147, 0.4333], ["H", "8f", 0.1672, 0.0038, 0.3856], ["H", "8f", 0.1761, 0.483, 0.6508], ["H", "8f", 0.1981, 0.3643, 0.4464], ["H", "8f", 0.2053, 0.0802, 0.1794], ["O", "8f", 0.247, 0.2221, 0.7556], ["N", "8f", 0.1711, 0.0221, 0.6314], ["Cl", "8f", 0.0548, 0.3663, 0.6474]], "relaxed_in": "r²SCAN+rVV10", "starting_structure": "a measured one from the Crystallography Open Database"}, "values": {"refractive_index_at_long_wavelengths": 1.62, "electronic_permittivity": 2.63, "refractive_index_at_589_nm": 1.64, "refractive_index_at_589_nm_by_polarisation": {"at 15° from c": 1.6, "along b": 1.63, "at 27° from a": 1.69}, "birefringence_at_long_wavelengths": 0.078, "birefringence_at_589_nm": 0.083, "abbe_number": 54, "onset_of_direct_absorption_at_1_per_μm_eV": 5.75, "onset_above_band_gap_eV": 0.24, "onset_of_direct_absorption_at_10_per_μm_eV": 5.87, "direct_absorption_at_589_nm_per_μm": 0, "efficiency_of_an_ideal_solar_cell_0.5_μm_thick_by_direct_absorption_percent": 0.0}, "ground_state": {"method": "r²SCAN+rVV10", "program": "dft", "energy_above_hull_meV_per_atom": 181, "magnetic_order": "none"}, "notes_on_the_results": {"notes": ["Every transition is moved up by 1.23 eV, which makes the least direct gap 5.64 eV, as in HSE06. The band gap in HSE06 is 5.50 eV, and without phonons nothing is absorbed between the two.", "The transition across r²SCAN+rVV10's least direct gap, at the zone-boundary point k = (1, 0, 0), is forbidden or nearly so: its Kane energy 2|p|²/m is under 0.01 eV. The first transition at that point whose mean Kane energy is 1 eV or more lies 2.27 eV higher.", "Some polarisation reaches 1 per μm at 5.73 eV, and at 5.82 eV all of them do, a spread of 0.09 eV. The first polarisation lies along a and the last at 19° from c, 58° apart.", "Up to 13 eV, the mean ε₂, smoothed by 0.1 eV, has peaks of 1.3 at 6.2 eV, 1.0 at 7.9 eV, 2.3 at 9.2 eV and 2.7 at 11.1 eV.", "The remaining notes are on the crystal's structure and ground state.", "Its volume ends 8% smaller than in the measured structure from which it began. The calculation leaves out thermal and zero-point expansion."]}, "run_times": {"this_property": ["HSE06 single point with band energies (76 atoms, 9 k-points, bands at 6 k-points): 47 s on 16 vCPUs (Intel Xeon).", "r²SCAN+rVV10 single point with independent-particle optics (76 atoms, 30 k-points, 278 bands, k·p interpolation between the k-points): 35 s on 16 vCPUs (AMD EPYC).", "r²SCAN+rVV10 single point with independent-particle optics (76 atoms, 30 k-points, 1 k-point for the optics, 111 empty bands): 35 s on 16 vCPUs (Intel Xeon).", "Together these used 31 vCPU-minutes."]}}